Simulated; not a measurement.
{"formula": "Cs2AgCrBr6", "space_group": "Fm-3m", "property": "orbital make-up of the electronic states", "method": {"name": "r²SCAN+U+rVV10 (U = 1 eV on Cr), with Löwdin's projections of the states", "program": "our DFT code", "known_error": "In our tests on eleven compounds of Cr to Ni, VASP's U, which acts on other orbitals than our DFT code's, gave the d states 1 to 9 points more of the valence edge, in one made the lowest empty state another band's, and moved the d states' centre up by up to 0.4 eV and the anion's p down by up to 0.6 in the five where those were compared, while another choice of orbitals often changes a share by 10 to 60% of itself."}, "notes": ["Our DFT code projects the states on free atoms' orbitals, made orthogonal by Löwdin's method, and our own script averages over energy, so counts and shares are approximate.", "A shell's centre is the mean energy of the middle 80% of its filled states, over all its element's atoms, and its marks are the means around their 10% and 90% points. Its count includes its share of the bonds, so a formally empty shell has one too.", "Energies are from the valence-band top, and states are counted down to −12 eV, or −17 for Cs 5p, Cr 3d and Br 4p. A shell may have gaps between its marks, so its centre is a mean and needn't be a level. Weight in a distant band can pull a mark far out, and the centre too.", "The U lowers the filled states of the shell that it acts on and raises the empty ones, so these figures depend on its size.", "The shares of the highest filled and the lowest empty state are means over any states that are degenerate with them. Those within 0.3 eV can differ, since a flatter band nearby can outweigh that state.", "The rest of the states lies in shells that aren't named, such as most elements' outer s, or in no orbital, as between the atoms. Most metals' empty p shells aren't projected on, so their neighbours' counts and shares take in part of that weight.", "The empty d shell of Cs isn't projected on, so the other atoms' shares take in part of that weight.", "These states are calculated without spin–orbit coupling, which would split Br 4p and Cs 5p.", "The remaining notes are on the crystal's structure and ground state.", "In our tests on five chlorides and bromides, the gap in r²SCAN with a U was up to 1.5 eV too narrow.", "r²SCAN+U+rVV10 can choose the wrong magnetic order, or give one to a crystal that really has none."], "structure": {"cell": {"a": 10.682}, "sites": [["Cs", "8c", 0.25, 0.25, 0.25], ["Ag", "4a", 0, 0, 0], ["Cr", "4b", 0.5, 0.5, 0.5], ["Br", "24e", 0.2625, 0, 0]], "relaxed_in": "r²SCAN+U+rVV10 (U = 1 eV on Cr)", "starting_structure": "a calculated one from the Alexandria database"}, "values": {"filled_shells": {"Cs 5p": {"electrons_per_atom": 6.0, "centre_eV": -6.62, "lower_mark_eV": -6.7, "upper_mark_eV": -6.4}, "Ag 4d": {"electrons_per_atom": 9.9, "centre_eV": -2.31, "lower_mark_eV": -3.5, "upper_mark_eV": -0.7}, "Cr 3d": {"electrons_per_atom": 4.5, "centre_eV": -2.16, "lower_mark_eV": -3.8, "upper_mark_eV": -0.7}, "Br 4p": {"electrons_per_atom": 5.6, "centre_eV": -1.64, "lower_mark_eV": -3.6, "upper_mark_eV": -0.4}}, "shares_within_0.3_eV_of_the_valence_band_top_percent": {"Br 4p": 81, "Ag 4d": 15, "Cr 3d": 2, "the rest": 2}, "shares_within_0.3_eV_of_the_conduction_band_bottom_percent": {"Cr 3d": 56, "Br 4p": 24, "Ag 4d": 2, "the rest": 18}, "shares_of_the_highest_filled_state_percent": {"Br 4p": 74, "Ag 4d": 24, "the rest": 2}, "shares_of_the_lowest_empty_state_percent": {"Cr 3d": 60, "Br 4p": 16, "Ag 4d": 2, "the rest": 23}}, "ground_state": {"method": "r²SCAN+U+rVV10", "program": "our DFT code", "energy_above_hull_meV_per_atom": 3, "magnetic_order": "antiferromagnetic"}, "notes_on_the_results": {"notes": ["The highest energy at which Cs 5p holds most of the states is −6.50 eV, and the next band begins 1.70 eV above that."]}, "run_times": {"this_property": ["Our DFT code, r²SCAN+U+rVV10 single point with density of states (20 atoms, 48 k-points, 384-point k-mesh for the density of states, spin-polarised): 71 s on 16 vCPUs (Intel Xeon)."]}}